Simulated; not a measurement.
{"formula": "In2SnO5", "space_group": "Cmcm", "property": "relaxed structure and formation energy", "method": {"name": "r²SCAN", "program": "dft", "known_error": "On oxides and halides in our tests, it missed measured formation enthalpies by 0.07 eV per atom and volumes by 1% on average. Its competing phases and elements may have used any of our builds. Put on one zero, their energies agreed within 0.13 meV per atom in nine of ten, but about one magnetic run in fifty ended in another state."}, "notes": ["The values with spin–orbit coupling rest on a further run, with no atom moved. All the others leave it out.", "The hull is built from a list of measured and predicted phases of these elements, in the same method. Most of those were relaxed by a learned potential and then loosely by DFT, which in a few left the potential's cell as it was.", "A label such as O1 counts that element's sites, in the structure's order.", "Our list of phases has no other structure of this formula, so none was compared.", "The gap of an oxide of Zn, Cd, In or tetravalent Sn in r²SCAN is often half the real one."], "values": {"formation_energy_eV_per_atom": -1.799, "energy_above_hull_meV_per_atom": 58, "cohesive_energy_eV_per_atom": 4.58, "band_gap_eV": 1.99, "gap_is_direct": false, "least_direct_gap_eV": 2.07, "density_g_per_cm3": 6.29, "volume_Å3_per_atom": 14.14, "magnetic_order": "none", "formation_energy_with_spin_orbit_eV_per_atom": -1.795, "band_gap_with_spin_orbit_eV": 1.99, "least_direct_gap_with_spin_orbit_eV": 2.07, "dimensions_of_bonding": 3, "is_polar": false, "nearest_neighbours_Å": {"Sn–O": 1.99, "In–O": 2.08}, "neighbours": {"Sn": "6 O (2 at 1.99, 2 at 2.12 and 2 at 2.13 Å)", "In": "6 O at 2.08 to 2.37 Å", "O1": "2 Sn at 2.12 Å and 2 In at 2.30 Å", "O2": "1 Sn at 1.99 Å and 2 In at 2.08 and 2.14 Å", "O3": "3 In (2 at 2.13 and 1 at 2.37 Å) and 1 Sn at 2.13 Å"}, "shortest_distances_of_other_pairs_Å": {"In–In": 3.27, "Sn–In": 3.36}, "lowest_mixture_of_other_formulas": [{"formula": "In2O3", "space_group": "Ia-3", "share_of_atoms": 0.625, "formation_energy_eV_per_atom": -1.851, "structure_is_from": "the Materials Project"}, {"formula": "SnO2", "space_group": "P4_2/mnm", "share_of_atoms": 0.375, "formation_energy_eV_per_atom": -1.869, "structure_is_from": "the Materials Project"}], "energy_above_that_mixture_meV_per_atom": 58}, "structure": {"cell": {"a": 4.019, "b": 10.726, "c": 10.5}, "sites": [["Sn", "4c", 0, 0.182, 0.25], ["In", "8f", 0, 0.1379, 0.5668], ["O", "4c", 0, 0.7451, 0.25], ["O", "8f", 0, 0.0503, 0.1158], ["O", "8f", 0, 0.2995, 0.0866]], "relaxed_in": "r²SCAN", "before_relaxation": {"source": "a guess, made by putting other elements into a known structure and scaling its cell", "space_group": "Cmcm", "cell": {"a": 4.082, "b": 10.856, "c": 10.69}, "sites": [["Sn", "4c", 0, 0.1822, 0.25], ["In", "8f", 0, 0.1394, 0.5646], ["O", "4c", 0, 0.7628, 0.25], ["O", "8f", 0, 0.0471, 0.1114], ["O", "8f", 0, 0.2993, 0.0774]]}}, "notes_on_the_results": {"notes": ["DFT reaches this structure both by itself and after a learned potential has taken the relaxation's first steps. No distortion of lower symmetry was looked for, except any that an order of spins or orbitals brings, so the crystal may be unstable against one.", "Through its 6 O, Sn shares edges with 6 In, and corners with 2 Sn (Sn–O–Sn 143°) and 2 In. Through its 6 O, In shares edges with 3 Sn and 3 In, and corners with 1 Sn and 3 In (In–O–In 114 to 141°).", "The formation energy is relative to tetragonal In, grey Sn and O₂ molecules.", "No moments survive from a start with parallel spins.", "The band gap is indirect, from a point near k = (0.42, 1, 0) to Γ. The least direct gap lies at Γ. Here k is in the reciprocal axes of the conventional cell."]}, "run_times": {"relaxation_and_ground_state": ["The learned potential PET-MAD, first guess at the structure, which DFT may not use (16 atoms): 13 s on 4 vCPUs (AMD EPYC).", "r²SCAN single point, 4 runs (16 atoms): from 7 s (24 k-points) to 14 s (180 k-points) on 4 vCPUs (AMD EPYC), summing to 42 s.", "r²SCAN relaxation, 2 runs (16 atoms): 13 s (48 k-points, 5 steps) and 14 s (24 k-points, 6 steps) on 4 vCPUs (AMD EPYC).", "r²SCAN single point with band energies (16 atoms, 48 k-points, bands at 72 k-points): 6 s on 16 vCPUs (AMD EPYC).", "r²SCAN single point with band energies (16 atoms, 48 k-points, bands at 18 k-points): 10 s on 4 vCPUs (AMD EPYC).", "r²SCAN+SOC single point with band energies (16 atoms, 24 k-points, bands at 12 k-points): 8 s on 16 vCPUs (AMD EPYC).", "Together these used 9.9 vCPU-minutes."]}}